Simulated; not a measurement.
{"formula": "Cs2HfCl8", "space_group": "C2/m", "property": "refractive index and optical absorption", "method": {"name": "r²SCAN+rVV10 by independent particles, moved to HSE06's gap, without excitons, local fields, phonons or spin–orbit coupling", "program": "dft", "known_error": "In our tests on 54 crystals with direct gaps over 1.2 eV, it missed the refractive index measured below the gap by 3% on average, while Abbe numbers were about a quarter too high, and absorption near the edge was often only half the measured."}, "notes": ["The onsets rest on HSE06's gap, which is too narrow in such halides, and leave out excitons, which lower a real edge and so take back part of that error. In our tests on five, that gap lay from 1.5 eV under the measured edge of absorption to 0.3 above it.", "Coordinates of k are in the reciprocal axes of the conventional cell.", "The remaining notes are on the crystal's structure and ground state.", "The gap of a halide in r²SCAN+rVV10 is typically 25 to 35% too narrow, by our tests."], "caution": "Some of these results are doubtful; see the notes after them.", "structure": {"cell": {"a": 16.596, "b": 7.09, "c": 8.621, "beta": 135.08}, "sites": [["Cs", "4i", 0.2645, 0, 0.7895], ["Hf", "2a", 0, 0, 0], ["Cl", "4i", 0.1655, 0, 0.0446], ["Cl", "4i", 0.4135, 0, 0.3768], ["Cl", "8j", 0.0868, 0.243, 0.2792]], "relaxed_in": "r²SCAN+rVV10", "starting_structure": "a guess, made by putting other elements into a known structure and scaling its cell"}, "values": {"refractive_index_at_long_wavelengths": 1.74, "electronic_permittivity": 3.02, "refractive_index_at_589_nm": 1.78, "refractive_index_at_589_nm_by_polarisation": {"along c": 1.7, "along b": 1.7, "perpendicular to the bc plane": 1.92}, "birefringence_at_long_wavelengths": 0.187, "birefringence_at_589_nm": 0.224, "abbe_number": 26, "onset_of_direct_absorption_at_1_per_μm_eV": 4.32, "onset_above_band_gap_eV": 0.18, "onset_of_direct_absorption_at_10_per_μm_eV": 4.38, "direct_absorption_at_589_nm_per_μm": 0, "efficiency_of_an_ideal_solar_cell_0.5_μm_thick_by_direct_absorption_percent": 0.0}, "ground_state": {"method": "r²SCAN+rVV10", "program": "dft", "energy_above_hull_meV_per_atom": 52, "magnetic_order": "none"}, "notes_on_the_results": {"notes": ["Every transition is moved up by 1.06 eV, which makes the least direct gap 4.16 eV, as in HSE06. The band gap in HSE06 is 4.14 eV, and without phonons nothing is absorbed between the two.", "The transition across r²SCAN+rVV10's least direct gap, at the zone-boundary point k = (0, 0, 0.5), is forbidden or nearly so: its Kane energy 2|p|²/m is under 0.01 eV. The first transition at that point whose mean Kane energy is 1 eV or more lies 0.69 eV higher.", "Some polarisation reaches 1 per μm at 4.30 eV, but from 5.46 to 5.71 eV none does, and only at 5.81 eV do they all. The first polarisation lies nearly perpendicular to the bc plane and the last along b, 90° apart. In between, the strongest absorption falls back to 0.00 per μm, at 5.60 eV.", "Up to 11 eV, the mean ε₂, smoothed by 0.1 eV, has peaks of 1.9 at 4.8 eV, 4.0 at 6.7 eV, 3.9 at 9.5 eV and 4.0 at 10.2 eV.", "A weaker band lies below the main absorption, and the onset at 1 per μm may be either's.", "The remaining notes are on the crystal's structure and ground state.", "The crystal's relaxation moved far from the starting structure."]}, "run_times": {"this_property": ["HSE06 single point with band energies (11 atoms, 16 k-points, bands at 5 k-points): 8 s on 16 vCPUs (AMD EPYC).", "r²SCAN+rVV10 single point with independent-particle optics (11 atoms, 48 k-points, 118 bands, k·p interpolation between the k-points): 64 s on 4 vCPUs (Intel Xeon).", "r²SCAN+rVV10 single point with independent-particle optics (11 atoms, 48 k-points, 1 k-point for the optics, 31 empty bands): 54 s on 4 vCPUs (Intel Xeon).", "Together these used 10 vCPU-minutes."]}}